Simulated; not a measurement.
{"material": "amorphous SiO₂/largely crystalline HfO₂ with an oxide layer of 50% Ag and 50% Y, at 10.9×10¹⁴ cations/cm²", "family": "thinner and thicker dipole layers between amorphous silica and largely crystalline hafnia", "design": {"dopant": "Ag", "codopant": "Y", "share": 50, "cations": 12}, "added_cations_1e14_per_cm2": {"Ag": 5.44, "Y": 5.44}, "method": "Learned potentials made this structure. NEP89 quenched the two films, and PET-MAD relaxed them, and then, with every mass set to 25 u, melted the middle of the stack at 5000 K, held it at 3200 K for 4.5 ps, cooled it to 1400 K in 9 ps and then to 100 K, and relaxed it. r²SCAN at 500 eV (PAW, Γ point, dipole correction) then relaxed it for up to 12 steps, towards 0.12 eV/Å. Atoms tagged 0 stayed where the potentials put them, and those tagged 2 moved as one body. The undoped stacks' and crystalline oxides' values were calculated beforehand in the DFT code, with the same PAW files. A threshold shift is the vacuum step of a blank, which is the same stack with a layer of HfO₂, less this stack's. The blank's layer has as many cations as this one. What HSE06 adds to the blank is taken from a blank with eight. No cell was tested for whether bonds still join the silica to the hafnia.", "check_against_measurements": "At this dose the method failed its check. With La, Al and Y, mean shifts from the blank were 0.37 V off, where predicting no shift gives 0.29, though the three came out in the measured order. From the stack with no layer, which wasn't the check's zero, they were 0.20 V off. The measured values were interpolated or scaled from other doses, and the other elements and quantities are unchecked at this one. No measured shift was compared for Ag. Measured with Y alone, in other stacks: −0.14 V for 0.1 nm of its oxide, and −0.22 V for 0.7 nm (Zheng et al., IEEE Transactions on Electron Devices, 2022).", "limits": "There is no silicon channel, gate metal or fixed charge, and the layer was put at the interface by hand. The potentials have no explicit long-range electrostatics. PET-MAD's energies favour large dipoles more than r²SCAN's do, so it probably exaggerates differences between layers. The slab's free faces can set its gap. The melt's height is fixed by an assumed volume for each oxide, which the added thickness mostly repeats.", "note": "This is one small glass. Its step scatters from glass to glass by 0.6 to 1.2 V, depending on the layer, so only the mean of many is a prediction. A state's shares are as the DFT code divides it among the atoms, and another division would give other shares.", "zero_of_the_shifts": "The blank only adds HfO₂ to HfO₂, which should shift nothing, yet its vacuum step lies 0.41 ± 0.05 V from that of the stack with no layer, for an unknown cause. So the zero of these shifts is unsure by about that much, and those from the blank were mostly more negative than the measured ones.", "threshold_shift_of_all_cells_V": {"mean": -1.019, "standard_error": 0.088, "cells": 117, "mean_from_the_stack_with_no_layer": -0.579}, "r2SCAN": {"vacuum_step_hafnia_less_silica_eV": -2.104, "slab_gap_eV": 2.399, "highest_filled_state_shares": {"Si": 0.01, "O": 0.4, "Hf": 0.02, "Y": 0.0, "Ag": 0.56}, "lowest_empty_state_shares": {"Si": 0.03, "O": 0.36, "Hf": 0.02, "Y": 0.02, "Ag": 0.57}, "threshold_shift_V": 0.282, "largest_force_left_eV_per_angstrom": 0.09, "dopants": {"Ag": {"effective_coordination_number": 2.75, "oxygen_bond_angstrom": 2.267, "share_of_its_oxygens_on_Si": 0.47, "share_of_its_oxygens_on_Hf": 0.53}, "Y": {"effective_coordination_number": 5.09, "oxygen_bond_angstrom": 2.267, "share_of_its_oxygens_on_Si": 0.62, "share_of_its_oxygens_on_Hf": 0.42}}, "Si_O_Si_bridges": 40, "oxygens_on_one_Si": 16, "O_O_bonds": 0}, "structure_from_the_learned_potentials": {"cell_angstrom": [10.5, 10.5, 30.0], "elements": "Si Si Si O O O O O Si O O O O O O O O O Si O Si O O O Si O O O O O Si O Si O O Si Si O Si Si Si O O O Si O O O Si O O Si O Si Si O O O O O O O O Si O O O Si Si O Si Si Hf O O Hf Hf O Hf O O O O O O Hf O Hf O Hf Hf O O Hf Hf O O O O Hf O O Hf O O O O Hf Hf Hf O Hf O O O O O Hf O O O O O Hf O Hf Hf O Hf O O O Hf O Hf O O O O O Hf O O O O Y Y O O Y Ag Ag O O Ag Ag Ag Ag Y Y O O Y O O O O O", "tags": "101000110010010110110100101010110101100011110110011011010001100101011000122122212221121222221212122211121121112211112121112121221111222221211121111111111111111111111111", "positions_angstrom": [[0.264, 10.078, 14.457], [5.356, 6.507, 5.813], [5.191, 2.491, 8.957], [4.18, 5.397, 5.652], [1.628, 4.806, 5.58], [1.114, 8.47, 7.747], [3.806, 9.849, 10.669], [3.787, 1.855, 14.628], [8.049, 5.33, 6.025], [6.78, 2.412, 8.478], [5.741, 1.355, 16.471], [6.089, 2.103, 5.961], [2.906, 4.525, 7.876], [5.854, 3.607, 15.276], [0.042, 10.028, 5.948], [9.003, 3.195, 11.599], [0.969, 9.09, 15.578], [6.75, 5.894, 5.22], [3.697, 5.251, 9.06], [2.96, 1.238, 12.27], [1.043, 8.726, 6.155], [5.472, 7.95, 9.758], [2.514, 9.02, 5.596], [9.442, 9.755, 8.281], [0.522, 1.836, 9.406], [4.476, 9.098, 7.499], [0.306, 9.131, 13.11], [7.927, 3.803, 6.533], [8.503, 8.92, 11.541], [8.487, 1.21, 6.73], [9.913, 4.219, 10.688], [1.928, 1.191, 9.905], [0.017, 8.71, 8.905], [0.095, 5.364, 11.59], [3.513, 2.834, 5.939], [4.8, 2.498, 15.84], [8.791, 1.591, 11.311], [0.571, 7.324, 5.494], [4.574, 1.642, 6.312], [4.758, 7.742, 8.333], [2.955, 0.733, 13.773], [9.509, 1.374, 9.864], [7.303, 1.005, 11.505], [3.427, 9.701, 13.968], [0.358, 5.767, 5.933], [0.566, 3.391, 9.872], [0.459, 9.218, 10.425], [5.62, 6.753, 7.396], [9.351, 6.058, 8.459], [2.16, 6.791, 12.775], [8.983, 4.938, 9.565], [4.083, 9.208, 5.918], [4.582, 1.864, 10.333], [0.99, 5.628, 12.925], [9.804, 0.37, 7.152], [9.693, 7.385, 9.259], [4.896, 7.964, 5.194], [0.142, 5.61, 7.554], [4.504, 1.344, 7.917], [5.224, 8.345, 12.555], [3.398, 5.548, 10.573], [0.369, 1.413, 7.857], [4.37, 0.25, 5.494], [3.311, 0.871, 10.716], [9.456, 5.36, 5.198], [1.672, 4.252, 13.446], [3.315, 7.041, 8.499], [9.968, 9.536, 11.752], [4.77, 8.698, 14.072], [8.207, 6.273, 7.345], [3.06, 4.377, 6.253], [7.349, 2.369, 6.942], [1.376, 9.571, 17.529], [9.959, 5.165, 24.75], [6.462, 7.972, 24.805], [6.264, 7.54, 19.367], [1.212, 9.123, 24.374], [9.961, 10.415, 24.751], [8.21, 3.873, 24.379], [6.526, 3.9, 20.251], [1.211, 7.653, 22.984], [1.209, 5.129, 22.792], [2.96, 5.166, 24.746], [2.921, 0.637, 21.014], [2.664, 7.978, 17.305], [2.961, 1.29, 23.276], [3.619, 3.062, 16.821], [8.213, 9.122, 24.379], [6.458, 2.723, 24.806], [6.46, 1.286, 23.281], [1.21, 3.873, 24.374], [8.208, 2.402, 22.992], [6.479, 8.533, 17.696], [2.962, 6.54, 23.276], [8.278, 5.007, 20.574], [4.719, 10.379, 22.793], [4.348, 8.648, 19.604], [2.962, 7.976, 24.801], [4.716, 5.13, 22.794], [4.711, 3.873, 24.376], [2.906, 6.292, 21.09], [4.188, 7.394, 14.844], [10.004, 7.522, 19.219], [8.211, 7.652, 22.99], [8.393, 1.119, 19.087], [10.183, 3.335, 16.19], [8.21, 5.126, 22.796], [2.997, 7.198, 19.168], [0.13, 4.82, 17.456], [1.002, 10.22, 20.73], [4.713, 7.654, 22.988], [9.958, 1.287, 23.278], [4.739, 6.077, 19.045], [9.977, 1.094, 21.175], [9.72, 9.07, 20.664], [6.382, 6.29, 21.183], [8.21, 10.377, 22.796], [9.923, 2.367, 19.464], [6.46, 5.163, 24.753], [6.657, 9.115, 20.534], [2.836, 0.357, 17.202], [10.004, 3.701, 21.009], [1.209, 10.379, 22.792], [8.165, 10.439, 20.678], [9.964, 7.975, 24.802], [4.876, 10.364, 20.66], [4.714, 9.123, 24.376], [1.208, 2.402, 22.985], [1.276, 4.793, 20.682], [0.939, 0.835, 19.02], [6.465, 1.05, 21.225], [10.056, 6.256, 21.072], [6.462, 6.537, 23.28], [4.711, 2.404, 22.986], [9.96, 6.538, 23.278], [6.461, 10.413, 24.755], [2.962, 10.416, 24.744], [1.075, 3.5, 18.867], [2.959, 2.726, 24.8], [1.171, 6.087, 19.068], [4.846, 4.842, 20.705], [1.568, 8.678, 19.554], [9.961, 2.725, 24.803], [8.123, 6.707, 19.383], [9.981, 9.115, 18.002], [1.977, 7.077, 15.184], [6.46, 9.451, 11.06], [4.956, 4.119, 9.002], [8.962, 4.086, 18.774], [2.943, 2.052, 18.74], [8.017, 3.319, 15.793], [7.363, 0.358, 13.882], [9.776, 6.574, 17.355], [9.353, 0.064, 15.006], [8.172, 9.496, 16.587], [6.569, 2.479, 18.432], [5.116, 5.533, 15.035], [8.981, 7.101, 15.332], [3.434, 7.638, 11.168], [4.91, 9.95, 17.088], [3.154, 3.738, 20.431], [1.4, 0.847, 14.354], [1.707, 3.233, 15.235], [5.819, 9.501, 14.973], [9.824, 0.641, 12.17], [1.743, 5.174, 16.319], [4.822, 0.864, 18.987], [0.136, 6.252, 14.163]]}, "structure_after_r2SCAN": {"cell_angstrom": [10.5, 10.5, 30.0], "elements": "Si Si Si O O O O O Si O O O O O O O O O Si O Si O O O Si O O O O O Si O Si O O Si Si O Si Si Si O O O Si O O O Si O O Si O Si Si O O O O O O O O Si O O O Si Si O Si Si Hf O O Hf Hf O Hf O O O O O O Hf O Hf O Hf Hf O O Hf Hf O O O O Hf O O Hf O O O O Hf Hf Hf O Hf O O O O O Hf O O O O O Hf O Hf Hf O Hf O O O Hf O Hf O O O O O Hf O O O O Y Y O O Y Ag Ag O O Ag Ag Ag Ag Y Y O O Y O O O O O", "tags": "101000110010010110110100101010110101100011110110011011010001100101011000122122212221121222221212122211121121112211112121112121221111222221211121111111111111111111111111", "positions_angstrom": [[0.41, 9.999, 14.467], [5.356, 6.507, 5.813], [5.196, 2.486, 8.956], [4.18, 5.397, 5.652], [1.628, 4.806, 5.58], [1.114, 8.47, 7.747], [3.825, 9.83, 10.67], [3.925, 1.817, 14.571], [8.049, 5.33, 6.025], [6.78, 2.412, 8.478], [5.86, 1.293, 16.423], [6.089, 2.103, 5.961], [2.906, 4.525, 7.876], [5.957, 3.575, 15.279], [0.042, 10.028, 5.948], [9.111, 3.204, 11.623], [1.144, 8.989, 15.544], [6.75, 5.894, 5.22], [3.699, 5.251, 9.054], [2.984, 1.214, 12.255], [1.043, 8.726, 6.155], [5.5, 7.962, 9.742], [2.514, 9.02, 5.596], [9.442, 9.755, 8.281], [0.564, 1.836, 9.397], [4.476, 9.098, 7.499], [0.406, 9.113, 13.084], [7.927, 3.803, 6.533], [8.565, 8.935, 11.571], [8.487, 1.21, 6.73], [9.981, 4.23, 10.674], [1.975, 1.194, 9.88], [0.017, 8.71, 8.905], [0.196, 5.379, 11.549], [3.513, 2.834, 5.939], [4.914, 2.442, 15.803], [8.872, 1.604, 11.342], [0.571, 7.324, 5.494], [4.574, 1.642, 6.312], [4.758, 7.742, 8.333], [3.078, 0.686, 13.747], [9.569, 1.365, 9.894], [7.384, 1.017, 11.54], [3.587, 9.668, 13.919], [0.358, 5.767, 5.933], [0.612, 3.397, 9.837], [0.481, 9.229, 10.41], [5.62, 6.753, 7.396], [9.351, 6.058, 8.459], [2.27, 6.764, 12.787], [9.01, 4.937, 9.576], [4.083, 9.208, 5.918], [4.626, 1.835, 10.334], [1.103, 5.594, 12.884], [9.804, 0.37, 7.152], [9.687, 7.39, 9.258], [4.896, 7.964, 5.194], [0.142, 5.61, 7.554], [4.504, 1.344, 7.917], [5.35, 8.313, 12.516], [3.429, 5.558, 10.57], [0.369, 1.413, 7.857], [4.37, 0.25, 5.494], [3.344, 0.854, 10.704], [9.456, 5.36, 5.198], [1.78, 4.2, 13.358], [3.315, 7.041, 8.499], [10.035, 9.546, 11.759], [4.917, 8.662, 14.035], [8.207, 6.273, 7.345], [3.06, 4.377, 6.253], [7.349, 2.369, 6.942], [1.553, 9.425, 17.509], [10.123, 4.964, 24.718], [6.626, 7.771, 24.773], [6.411, 7.379, 19.312], [1.377, 8.922, 24.342], [10.125, 10.214, 24.719], [8.374, 3.672, 24.347], [6.683, 3.733, 20.237], [1.375, 7.453, 22.952], [1.373, 4.928, 22.76], [3.124, 4.965, 24.714], [3.085, 0.472, 20.997], [2.795, 7.81, 17.288], [3.125, 1.089, 23.244], [3.718, 2.953, 16.791], [8.377, 8.922, 24.347], [6.622, 2.522, 24.774], [6.624, 1.086, 23.249], [1.374, 3.673, 24.342], [8.372, 2.201, 22.96], [6.609, 8.377, 17.647], [3.126, 6.339, 23.244], [8.433, 4.847, 20.539], [4.883, 10.178, 22.761], [4.501, 8.459, 19.628], [3.126, 7.775, 24.769], [4.88, 4.929, 22.762], [4.875, 3.672, 24.344], [3.071, 6.105, 21.062], [4.331, 7.373, 14.829], [10.163, 7.355, 19.191], [8.376, 7.452, 22.958], [8.562, 0.956, 19.05], [10.299, 3.222, 16.129], [8.374, 4.925, 22.764], [3.152, 7.03, 19.139], [0.275, 4.671, 17.416], [1.17, 10.062, 20.695], [4.878, 7.453, 22.956], [10.123, 1.086, 23.246], [4.894, 5.91, 19.004], [10.142, 0.931, 21.143], [9.886, 8.917, 20.618], [6.529, 6.126, 21.151], [8.374, 10.176, 22.764], [10.085, 2.205, 19.434], [6.624, 4.963, 24.721], [6.832, 8.961, 20.453], [3.014, 0.206, 17.156], [10.166, 3.525, 20.987], [1.373, 10.178, 22.76], [8.329, 10.275, 20.64], [10.128, 7.774, 24.77], [5.04, 10.2, 20.617], [4.879, 8.922, 24.344], [1.373, 2.201, 22.952], [1.438, 4.617, 20.647], [1.11, 0.676, 18.982], [6.633, 0.872, 21.196], [10.219, 6.079, 21.045], [6.626, 6.336, 23.248], [4.876, 2.203, 22.954], [10.124, 6.337, 23.245], [6.625, 10.212, 24.722], [3.126, 10.215, 24.712], [1.224, 3.339, 18.822], [3.123, 2.525, 24.768], [1.329, 5.92, 19.043], [5.004, 4.681, 20.666], [1.749, 8.516, 19.552], [10.125, 2.524, 24.771], [8.277, 6.561, 19.37], [10.168, 8.952, 17.98], [2.123, 6.963, 15.165], [6.545, 9.455, 11.03], [4.95, 4.109, 9.001], [9.112, 3.934, 18.762], [3.104, 1.906, 18.683], [8.134, 3.204, 15.726], [7.527, 0.357, 13.903], [9.923, 6.419, 17.333], [9.511, -0.024, 15.055], [8.326, 9.363, 16.587], [6.754, 2.357, 18.348], [5.271, 5.515, 15.033], [9.109, 7.03, 15.298], [3.522, 7.631, 11.182], [5.09, 9.856, 17.021], [3.311, 3.571, 20.391], [1.537, 0.771, 14.372], [1.804, 3.158, 15.133], [5.987, 9.452, 14.922], [9.9, 0.647, 12.201], [1.867, 5.048, 16.267], [4.983, 0.697, 18.951], [0.259, 6.18, 14.15]]}, "run_times": ["melt and quench of 2 cells with the learned potential PET-MAD, 64 runs (168 atoms): 2,908 to 5,626 s each on 4 vCPUs (AMD EPYC, Intel Xeon).", "r²SCAN relaxation, 120 runs (168 atoms): 112 to 866 s each on 16 vCPUs (AMD EPYC, Intel Xeon).", "HSE06 single point, 4 runs (168 atoms): 666 to 1,757 s each on 16 vCPUs (AMD EPYC, Intel Xeon)."]}